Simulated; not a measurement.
{"formula": "KNiPuSe3", "space_group": "P2_1/m", "property": "band gap", "method": {"name": "HSE06, without phonons or spin–orbit coupling", "program": "dft", "known_error": "In our tests HSE06 left no gap in two magnets that are measured to have one of about 1 eV or more."}, "notes": ["The calculation keeps the crystal's symmetry, so it could miss a gap that needs orbitals or charges to order, or atoms to pair.", "The remaining notes are on the crystal's structure and ground state.", "A partly filled 5f shell has several states in r²SCAN, and a calculation can end in one that is up to 0.1 eV per atom above the lowest, with another gap and another ranking of the magnetic orders.", "r²SCAN puts the filled 5f levels of plutonium too high and the empty ones too low, which can close a gap.", "Without a U, r²SCAN+rVV10 can turn an insulating sulfide or selenide with moments into a metal, as r²SCAN did GaV₄S₈ in our tests, though most such metals had no gap in HSE06 either.", "r²SCAN+rVV10 can give a metal moments that are too large, or that the real one lacks, and can choose the wrong order."], "caution": "Some of these results are doubtful; see the notes after them.", "structure": {"cell": {"a": 8.966, "b": 4.111, "c": 9.266, "beta": 106.48}, "sites": [["K", "2e", 0.1944, 0.25, 0.234], ["Ni", "2e", 0.0783, 0.25, 0.5853], ["Pu", "2e", 0.6754, 0.25, 0.1578], ["Se", "2e", 0.1109, 0.25, 0.8528], ["Se", "2e", 0.5468, 0.25, 0.8346], ["Se", "2e", 0.8056, 0.25, 0.4756]], "relaxed_in": "r²SCAN+rVV10", "starting_structure": "a calculated one from the Alexandria database"}, "values": {"band_gap_eV": 0.0}, "ground_state": {"method": "r²SCAN+rVV10", "program": "dft", "energy_above_hull_meV_per_atom": 63, "band_gap_eV": 0.0, "band_gap_with_spin_orbit_eV": 0.0, "magnetic_order": "antiferromagnetic", "kind_of_order_is_decided_in_this_method": false}, "notes_on_the_results": {"notes": ["HSE06's state is the lower of two that were found with the d or f orbitals filled differently, by 3 meV per atom.", "The remaining notes are on the crystal's structure and ground state.", "The ground state's moments on plutonium are the spins alone, without the orbital moments that spin–orbit coupling brings. The real moments on plutonium, and their order, may be quite different, or they may vanish.", "The magnetic order is undecided, since the lowest states are too close to rank with confidence."]}, "run_times": {"this_property": ["HSE06 single point with band energies, 2 runs (24 atoms, 24 k-points, bands at 8 k-points, spin-polarised): 41 to 54 min each on 32 vCPUs (Intel Xeon).", "PBEsol+U single point, 6 runs (24 atoms, 6 k-points, spin-polarised): 2.0 to 4.0 min each on 4 vCPUs (Intel Xeon), summing to 18 min.", "PBEsol+U search for the lowest filling of the orbitals (24 atoms, 6 k-points, spin-polarised, light settings): 7.2 min on 16 vCPUs (Intel Xeon).", "Together these used 54 vCPU-hours."]}}